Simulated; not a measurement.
{"formula": "BaMnS3", "space_group": "C2/c", "property": "relaxed structure and formation energy", "method": {"name": "r²SCAN", "program": "dft", "known_error": "On compounds other than oxides and halides in our tests, it missed measured formation enthalpies by 0.06 eV per atom and volumes by 1.6% on average. Its competing phases and elements may have used any of our builds. Put on one zero, their energies agreed within 0.13 meV per atom in nine of ten, but about one magnetic run in fifty ended in another state."}, "notes": ["The hull is built from a list of measured and predicted phases of these elements, in the same method. Most of those were relaxed by a learned potential and then loosely by DFT, which in a few left the potential's cell as it was.", "In our tests the cohesive energies of 22 transition metals missed by 0.4 eV per atom on average, and a compound carries its elements' errors in proportion.", "A label such as S1 counts that element's sites, in the structure's order.", "The formation energy is relative to bcc Ba, antiferromagnetic δ-Mn (lower in r²SCAN than its usual form) and orthorhombic S₈.", "Its gap is called direct or indirect in the zone of the magnetic cell, which is twice as large as the crystal's primitive cell and folds its bands.", "r²SCAN can choose the wrong magnetic order, or give one to a crystal that really has none."], "caution": "Some of these results are doubtful; see the notes after them.", "structure": {"cell": {"a": 6.718, "b": 11.579, "c": 5.799, "beta": 95.7}, "sites": [["Ba", "4e", 0, 0.3317, 0.25], ["Mn", "4a", 0, 0, 0], ["S", "4e", 0, 0.8402, 0.25], ["S", "8f", 0.2393, 0.0787, 0.2778]], "relaxed_in": "r²SCAN", "before_relaxation": {"source": "a guess, made by putting other elements into another crystal's structure, and relaxing or resizing it with learned potentials", "space_group": "Cc", "cell": {"a": 6.633, "b": 11.641, "c": 5.919, "beta": 90.42}, "sites": [["Ba", "4a", 0, 0.1644, 0], ["Mn", "4a", 0.0015, 0.4998, 0.7314], ["S", "4a", 0.0008, 0.3424, 0.4736], ["S", "4a", 0.2411, 0.4193, 0.9809], ["S", "4a", 0.2623, 0.0804, 0.4788]]}}, "values": {"formation_energy_eV_per_atom": -1.482, "energy_above_hull_meV_per_atom": 0, "cohesive_energy_eV_per_atom": 4.31, "band_gap_eV": 0.48, "gap_is_direct": false, "least_direct_gap_eV": 0.5, "density_g_per_cm3": 4.27, "volume_Å3_per_atom": 22.44, "magnetic_order": "antiferromagnetic", "kind_of_order_is_decided_in_this_method": true, "net_moment_μB_per_formula_unit": 0.0, "dimensions_of_bonding": 3, "is_polar": false, "nearest_neighbours_Å": {"Mn–S": 2.34, "Ba–S": 3.27}, "neighbours": {"Ba": "12 S at 3.27 to 3.82 Å [BaS₁₂ anticuboctahedron]", "Mn": "6 S (4 at 2.34 and 2 at 2.35 Å) and 2 Mn at 2.90 Å [MnS₆ octahedron, angles 86 to 94°]", "S1": "2 Mn at 2.35 Å (76° apart) and 4 Ba (2 at 3.36 and 2 at 3.52 Å)", "S2": "2 Mn at 2.34 Å (76° apart) and 4 Ba (3 at 3.27 to 3.37 and 1 at 3.82 Å)"}, "lowest_mixture_of_other_formulas": [{"formula": "BaMnS2", "space_group": "Pnma", "share_of_atoms": 0.533, "formation_energy_eV_per_atom": -1.811, "structure_is_from": "the Materials Project"}, {"formula": "BaS3", "space_group": "P-42_1m", "share_of_atoms": 0.267, "formation_energy_eV_per_atom": -1.282, "structure_is_from": "the Materials Project"}, {"formula": "MnS2", "space_group": "P-3m1", "share_of_atoms": 0.2, "formation_energy_eV_per_atom": -0.782, "structure_is_by_analogy": true}], "energy_above_that_mixture_meV_per_atom": -18}, "notes_on_the_results": {"notes": ["DFT reaches this structure both by itself and after a learned potential has taken the relaxation's first steps. No distortion of lower symmetry was looked for, except any that an order of spins or orbitals brings, so the crystal may be unstable against one.", "The crystal's relaxation began in space group Cc with 10 atoms in the primitive cell, and ended within 0.03 Å of the higher symmetry of space group C2/c.", "Through its 12 S, Ba shares faces with 8 Ba and 6 Mn, and corners with 6 Ba and 6 Mn. Through its 6 S, Mn shares faces with 6 Ba and 2 Mn, and corners with 6 Ba.", "Another structure of this formula, one from OQMD in space group Pnma, lies 4 meV per atom below the crystal, which counts as a tie, and has nearly the same volume.", "Without a U, the gap in r²SCAN of a compound with moments on an open d shell can be several times too narrow."]}, "run_times": {"relaxation_and_ground_state": ["The learned potential PET-OMat, first guess at the structure, which DFT may not use (10 atoms): 11 s on 4 vCPUs (AMD EPYC).", "r²SCAN single point, 6 runs (10 atoms): from 10 s (80 k-points, light settings) to 20 s (45 k-points, spin-polarised) on 4 vCPUs, summing to 98 s.", "r²SCAN single point, 12 runs (spin-polarised): from 8 s (10 atoms, 80 k-points, light settings) to 19 s (20 atoms, 84 k-points) on 16 vCPUs (AMD EPYC), summing to 2.4 min.", "r²SCAN relaxation, 4 runs (spin-polarised): from 12 s (10 atoms, 80 k-points, 4 steps) to 26 s (10 atoms, 96 k-points, 9 steps) on 16 vCPUs (AMD EPYC), summing to 69 s.", "r²SCAN single point with band energies, 2 runs (20 atoms, 84 k-points, spin-polarised): 28 s (bands at 15 k-points) and 59 s (bands at 122 k-points) on 16 vCPUs (AMD EPYC).", "Together these used 88 vCPU-minutes."]}}